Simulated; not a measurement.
{"formula": "LiH", "space_group": "Fm-3m", "property": "point defect", "of": {"defect": "Mg on Li's site"}, "method": {"name": "r²SCAN supercell at one k-point, searched from several starting structures in PBEsol, corrected for its size, and set against HSE06's band edges", "program": "VASP 6.6.1, with our DFT code for the band edges and the permittivity, and pydefect 0.10.1 for the correction"}, "notes": ["Charges from +1 to −1 were calculated, in a supercell of 96 atoms whose images lie 9.8 Å apart. There, at one mean-value k-point, away from Γ, VASP relaxed nine defect structures with PBEsol, and then, with r²SCAN, the best at each charge that the defect held. A relaxation stops, often at its first step in the second functional, once it is predicted to gain under 4 meV more in the first or 8 meV in the second, and that gain is counted. One that runs out of steps may have up to 50 meV left. The size correction (after Kumagai and Oba) uses a static permittivity of 13.4.", "Aligned by the mean electrostatic potential, HSE06's valence-band top lies 0.40 eV below r²SCAN's, and its conduction-band bottom 0.07 eV below r²SCAN's, whose gap is 3.64 eV with the supercell's settings. Unless it is said below, a deep level stays put while those edges move, so its depth changes by that edge's shift.", "The remaining notes are on the crystal's structure and ground state.", "The gap in r²SCAN is typically 20 to 30% too narrow, by our tests."], "caution": "Some of these results are doubtful; see the notes after them.", "structure": {"cell": {"a": 4.005}, "sites": [["Li", "4a", 0, 0, 0], ["H", "4b", 0.5, 0.5, 0.5]], "relaxed_in": "r²SCAN", "starting_structure": "a measured one, of the deuterated compound, from the Crystallography Open Database"}, "values": {"host_band_gap_eV": 3.97, "stable_charges": [1, 0], "further_charges_may_be_stable": true, "transition_levels": [{"charges": "+1/0", "above_valence_band_eV": 3.95, "below_conduction_band_eV": 0.02, "kind": "shallow donor"}], "formation_energy_with_fermi_level_at_valence_band_top_eV": {"+1": -2.24, "0": 1.71}, "formation_energy_with_fermi_level_in_mid_gap_eV": -0.26, "growth_for_these_energies": {"favours_the_defect": "most", "chemical_potentials_from_elements_at_0_K_eV": {"Mg": 0.0, "Li": -0.23}, "in_equilibrium_with": ["H₂ gas at 1000 K and 1 bar", "elemental Mg"]}}, "ground_state": {"method": "r²SCAN", "program": "our DFT code", "energy_above_hull_meV_per_atom": 0, "magnetic_order": "none"}, "notes_on_the_results": {"notes": ["The level (+1/0) is shallow: no deeper state of its electron was found by a search that began in PBEsol, and a hydrogen-like model with a calculated band mass of 0.32 free-electron masses binds it by roughly 0.024 eV.", "At a charge of +1, it has 6 H at 1.92 Å, where Li had 6 H at 2.00 Å.", "At a charge of −1 the extra electrons spread widely from each of the search's usual starting structures that settled in PBEsol, whose conduction band lies too low. So three distorted starting structures were relaxed again at a k-point where that band lies 0.77 eV higher. None gave a settled structure with those electrons localised in the gap. A DX centre isn't ruled out.", "H₂ is taken as no richer than at 1000 K and 1 bar, and all else is at 0 K. With the Fermi level less than 2.24 eV above the valence-band top its energy is below zero, so it would form until it had pushed the Fermi level back.", "Only the nearest neighbours are listed, so longer bonds may be left out. HSE06 often makes so wide a gap too narrow, by a few tenths of an eV or, in the widest, by over 2 eV, so levels may lie further from one edge or both than is given, and one just inside the true gap may be missed. The edges' error also passes into the formation energies of charged states, and of those with a shallow or localised carrier.", "The remaining notes are on the crystal's structure and ground state.", "Its volume ends 5% smaller than in the measured structure from which it began, which is beyond the usual error."], "on_the_method": {"known_error": "Twenty donors' levels were 0.15 eV from measured ones on average, but the seven deeper than 0.1 eV were 0.4 off and the worst 1.4; formation energies were 0.5 eV off for Schottky and Frenkel pairs, nearly all in halides, and a like calculation of neutral oxygen vacancies was 0.8 eV off."}}, "run_times": {"this_property": ["Our DFT code, r²SCAN single point (2 atoms, 8×8×8 k-mesh): 3 s on 4 vCPUs (Intel Xeon).", "Our DFT code, HSE06 single point with band energies (2 atoms, 7×7×7 k-mesh, bands at 1 k-point): 3 s on 16 vCPUs (Intel Xeon).", "Our DFT code, r²SCAN single point with band energies (2 atoms, 10×10×10 k-mesh, bands at 4 k-points): 3 s on 4 vCPUs (Intel Xeon).", "Our DFT code, r²SCAN DFPT Γ-point phonons, permittivity and Born charges with their ground state (2 atoms, 8×8×8 k-mesh, 12×12×12 k-mesh for the density and further k-points of its own for the field's response): 8 s on 4 vCPUs (Intel Xeon).", "pydefect, finite-size charge corrections, 8 runs: 2 s each on 4 vCPUs (Intel Xeon), summing to 16 s.", "Its runs, timed or not, include those on the perfect crystal, and any on an element, but not those behind its hull of competing phases."]}}